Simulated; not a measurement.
{"formula": "Sn3SeS3", "space_group": "Cmcm", "property": "optical response and colour of a metal", "method": {"name": "r²SCAN+rVV10", "program": "dft", "known_error": "In our tests on 21 metals, its reflectance near 633 nm missed the measured one by 4 percentage points in the median, but by 19 to 28 in copper, TiN and AuAl₂, and in an earlier test by 38 in VN."}, "notes": ["The spectrum is that of independent particles, without local fields or spin–orbit coupling. The free electrons' damping isn't calculated, but taken as 0.1 eV. The transitions between bands are smeared by 0.1 eV, and their lifetimes, which would smooth peaks and dips, are left out.", "A reflectance is a flat surface's at normal incidence, and the colour is that of its mirror reflection in daylight. They and ε are means over polarisations. The film is free-standing and has that mean ε, and the sunlight is AM1.5G. The sphere is far smaller than the wavelength, and a value for a range is a mean over photon energy.", "The lowest plasmon is taken as the first energy at which ε₁ rises through zero with an ε₂ under 2, or under 5 if that zero is sharp. The strongest peak of energy loss can lie far higher. Over 8 eV ε₁ often grazes zero, so the plasmon can be many eV wide, and another zero could have counted. Its energy hasn't been tested against measurement."], "values": {"unscreened_plasma_energy_of_free_electrons_eV": 3.25, "least_unscreened_plasma_energy_over_polarisations_eV": 2.45, "polarisation_of_plasmon_and_onset": "along c", "lowest_plasmon_eV": 16.79, "interband_onset_eV": null, "reflectance_percent": {"450 nm": 45, "550 nm": 42, "633 nm": 36, "650 nm": 35}, "permittivity_at_633_nm": {"ε1": 12, "ε2": 8.1}, "interband_ε2": {"0.5 eV": 28, "0.75 eV": 13, "1 eV": 6.2, "1.25 eV": 5.8, "1.5 eV": 6.0, "2 eV": 8.4, "3 eV": 16, "5 eV": 8.4}, "colour_CIELAB": {"L*": 70, "a*": -4, "b*": -4, "C*": 5}, "sunlight_absorbed_by_an_opaque_piece_percent": 58, "daylight_through_a_10_nm_film_percent": 32, "width_of_hyperbolic_range_eV": 0.0, "absorption_of_a_small_sphere_in_water_um2_per_um3": {"400 to 700 nm": 9.9, "700 to 1350 nm": 9.3}, "mean_interband_ε2_from_800_to_2500_nm": 9.9}, "structure": {"cell": {"a": 11.273, "b": 11.175, "c": 5.52}, "sites": [["Sn", "4c", 0, 0.1339, 0.25], ["Sn", "8g", 0.2456, 0.3763, 0.25], ["Se", "4c", 0, 0.3726, 0.25], ["S", "4c", 0, 0.8826, 0.25], ["S", "8g", 0.2382, 0.1243, 0.25]], "relaxed_in": "r²SCAN+rVV10", "starting_structure": "a calculated one from the Alexandria database"}, "ground_state": {"method": "r²SCAN+rVV10", "program": "dft", "energy_above_hull_meV_per_atom": 127, "magnetic_order": "none"}, "notes_on_the_results": {"notes": ["The free electrons' plasma energy is 3.25 eV (3.1 along a, 2.5 along b and 4.0 along c). The plasmon is given for light polarised along c, where the crystal conducts best. That polarisation's ε₁ first rises through zero at 1.11 eV, but with an ε₂ of 7.9 that is too damped to count as a plasmon. The lowest zero that is sharp, or has little loss, is the plasmon at 16.79 eV. By axis, the lowest plasmons are: none under 8 eV (a zero at 1.18 eV is too damped) along a, 1.07 eV along b and none under 8 eV (a zero at 1.11 eV is too damped) along c.", "Up to 8 eV, the mean ε₂ of the transitions between bands has a local peak of 16 at 3.0 eV. For light polarised along c, the ε₂ of the transitions between bands is already over 1 at 0.3 eV, the lowest energy that is looked at, so no onset is given. A clear window, in which it stays under 1 just above the plasmon, is looked for only where the plasmon lies under 5 eV.", "At 633 nm, depending on the polarisation, it reflects 37% along a, 35% along b and 35% along c, a contrast of 2 points.", "Between 0.5 and 5 eV, a small sphere of it in water absorbs with its most prominent peak at 1.05 eV, where its cross-section for each volume is 16 μm² per μm³ and ε is −0.91 + 5.0i for the polarisation that absorbs most. By 5 eV that cross-section has risen further, to 62. The sphere's plasmon needs ε₁ near −3.5 and a small ε₂.", "From 3.43 eV to 4.65 eV, ε₁ is negative for one polarisation and positive for another, and that is the widest of several such stretches. But to count as hyperbolic it has to be larger in size than ε₂ in both, and no such range is 0.05 eV wide. Within that stretch it comes nearest at 3.60 eV, where ε is 1.4 + 10i along a, 3.0 + 14i along b and −1.8 + 13i along c."]}, "run_times": {"this_property": ["r²SCAN+rVV10 single point with independent-particle optics (14 atoms, 160 k-points, 80-point k-mesh for the optics, 175 bands, k·p interpolation between the k-points): 52 s on 16 vCPUs (Intel Xeon)."]}}